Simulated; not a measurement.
{"formula": "MgSO4", "space_group": "Pnma", "property": "large polarons", "method": {"name": "r²SCAN, by Fröhlich's model and Feynman's solution of it, from the band masses, the Born charges and the vibrations at Γ", "program": "dft", "known_error": "In our tests on six simple semiconductors and halides, the electrons' coupling lay within 20% of the value that follows from measurements in five (listed by Devreese, arXiv:cond-mat/0004497) and was half of it in CuCl (whose measured phonon we took from memory), and holes, edges of d or f bands and compounds of Pb, Bi or Po weren't tested."}, "notes": ["Masses are in electron masses, at the polar phonons' energy from each band edge, and α is the Fröhlich coupling. The model leaves out short-range forces, which can trap a carrier whatever its α.", "Here k is in the reciprocal vectors of the cell that is given.", "The remaining notes are on the crystal's structure and ground state.", "The gap in r²SCAN is typically 20 to 30% too narrow, by our tests."], "values": {"electron_frohlich_coupling": 3.23, "electron_polaron_binding_meV": 199, "electron_polaron_mass_m_e": 1.0, "hole_frohlich_coupling": 7.69, "hole_polaron_binding_meV": null, "hole_polaron_mass_m_e": null, "mean_longitudinal_polar_phonon_meV": 59}, "structure": {"cell": {"a": 8.611, "b": 6.66, "c": 4.756}, "sites": [["Mg", "4a", 0, 0, 0], ["S", "4c", 0.1788, 0.25, 0.476], ["O", "4c", 0.1244, 0.25, 0.7728], ["O", "4c", 0.3529, 0.25, 0.4613], ["O", "8d", 0.1249, 0.0674, 0.3367]], "relaxed_in": "r²SCAN", "starting_structure": "a measured one from the Crystallography Open Database"}, "ground_state": {"method": "r²SCAN", "program": "dft", "energy_above_hull_meV_per_atom": 5, "magnetic_order": "none"}, "notes_on_the_results": {"notes": ["ε∞ is 2.47 and ε₀ is 8.01, and 1/ε∞ − 1/ε₀, as a mean over directions, is 0.279. The longitudinal polar modes that screen most lie between 25 and 156 meV. One mean stands for them only roughly.", "Electrons, at Γ: the conductivity mass is 0.51, and α uses ⟨√m⟩² = 0.51. Summed over the polar modes, α is 3.23, and with a mean phonon of 59 meV the length √(ħ/2mω) is 11.3 Å. The polaron is bound by 199 meV, and its mass is 1.0.", "Holes, at the zone-boundary point k = (0, 0.5, 0): the conductivity mass is 2.4, and α uses ⟨√m⟩² = 2.8, over 2 bands. Summed over the polar modes, α is 7.69, and with a mean phonon of 57 meV the length √(ħ/2mω) is 4.9 Å. The polaron is bound by 528 meV, and its mass is 130. With the band's anisotropy, the coupling is taken to add to the polaron's mass as α = 8.82 would in a round band. The bands' mixing, which is left out, would make the polaron heavier. By direction and band, the masses run from about 1.4 to 12 or more, so one mass stands for them only roughly. The polaron's binding and mass count as no value, since so strongly coupled a carrier may well trap itself and hop, which a large polaron's model doesn't describe.", "The remaining notes are on the crystal's structure and ground state.", "The crystal lies 5 meV per atom above another structure of this formula, a measured one (COD 2300128) in space group Cmcm."]}, "run_times": {"this_property": ["r²SCAN DFPT Γ-point phonons, permittivity and Born charges with their ground state (24 atoms, 36 k-points, further k-points of its own for the field's response): 1.9 min on 4 vCPUs (Intel Xeon 6975P-C).", "r²SCAN single point with band energies, 2 runs (24 atoms, 36 k-points, bands at 56 k-points): 8 s each on 16 vCPUs (AMD EPYC).", "Together these used 12 vCPU-minutes."]}}